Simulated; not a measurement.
{"formula": "RbH2PO4", "space_group": "I-42d", "property": "the elastic constants, and the bulk, shear and Young's moduli", "method": {"name": "small strains, starting from the crystal as relaxed in vdW-DF3-opt2", "program": "VASP 6.6.1", "run_in": "vdW-DF3-opt2", "as_run": ["VASP strained the relaxed crystal, in vdW-DF3-opt2."], "in_general": "The cell is strained slightly along each independent direction, its atoms are relaxed, and the elastic constants are read from the stresses, in the ground state's own method and magnetic order. The moduli are Hill's means for a dense polycrystal at 0 K. They say how a perfect crystal gives at first, and nothing of when it yields or breaks. Our DFT code, VASP or ABINIT gives the forces and stresses, and our own scripts fit the constants to them. Outside our DFT code they also relax the atoms, and they correct VASP's stress for its cutoff.", "caveats": ["In the real crystal, the H of each of the shortest hydrogen bonds lies in one of two places at random. Here it lies midway between them."]}, "notes": ["VASP strained the relaxed crystal, in vdW-DF3-opt2."], "caution": "Some of these results are doubtful; see the notes after them.", "structure": {"cell": {"a": 7.537, "c": 7.219}, "sites": [["Rb", "4a", 0, 0, 0], ["H", "8d", 0.3598, 0.25, 0.125], ["P", "4b", 0, 0, 0.5], ["O", "16e", 0.0896, 0.6442, 0.8724]], "relaxed_in": "vdW-DF3-opt2", "starting_structure": "a calculated one from the Materials Project"}, "values": {"bulk_modulus_in_GPa": null, "shear_modulus_in_GPa": null, "Young's_modulus_in_GPa": null}, "notes_on_the_results": {"notes": ["Stiffness: a strain of about 1% moves atoms by up to 0.20 Å, and that cell ends about 5 meV per atom below the relaxed crystal. So the crystal is unstable, or only a small barrier keeps it from a lower structure, and there are no reliable elastic constants. Atoms of the site H move furthest, one of them roughly along b, under the strain ε₃ = +1%, ε₆ = −1.5% (x along a and y in the plane of a and b).", "A linear fit to the stresses all the same gives, in GPa, C₁₁ = 83.7, C₁₂ = −6.6, C₁₃ = 17.1, C₃₃ = 60.8, C₄₄ = 13.0, C₆₆ = 0.4 (atoms relaxed under strains of about 1%, x along a and y in the plane of a and b). Hill's mean of those gives a bulk modulus of 31.5 GPa and a shear modulus of 10.2 GPa. These numbers may be far off, and don't count as results.", "That fit includes the lower structure's stress, so its numbers aren't this crystal's."]}, "run_times": {"this_calculation": ["The learned potential PET-OMat, finite-difference Hessian to precondition DFT's relaxation, 4 runs (16 atoms): 9 to 17 s each on 4 vCPUs (Intel Xeon), summing to 48 s.", "VASP, vdW-DF3-opt2 relaxation in a fixed cell for the elastic constants, 4 runs (16 atoms, 5×5×5 k-mesh): from 12 min (13 steps) to 53 min (14 steps) on 32 vCPUs, summing to 91 min.", "Together these used 48 vCPU-hours."]}}